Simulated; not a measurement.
{"subject": "Diffusion of one Hf adatom on bare TiC(100)", "series": ["Adatoms on bare TiC(100), in which the adatom changes", "Hf adatoms on bare faces of compounds and semiconductors, in which the substrate changes"], "substrate": "The cell has Ti₃₆C₃₆ and one adatom, in 9.17 × 9.17 Å at 90°, and is 22.0 Å high. The slab was cut from the bulk crystal, with 4 atomic layers. The lowest 2 are held at the bulk's places. Its lattice constants are r²SCAN+rVV10's. The clean slab was relaxed in each semilocal method, also from one random shake, which found nothing lower by over 0.02 eV.", "method": {"r²SCAN+rVV10": "Plane-wave PAW in the DFT code, with a cutoff of 450 eV (the middle of a smooth one), 4 × 4 k-points shifted off Γ, Gaussian smearing of 0.15 eV extrapolated to zero, and a dipole correction. Spin is collinear, with a free moment. Each site and saddle is converged to 0.03 eV/Å on DFT's own forces, and each saddle's DFT curvature along its path is negative or nearly zero, unless a doubt says otherwise. Forces had an SCF tolerance of 1e-6 eV an atom, which is looser than the default. Each energy had the default, and the program's search for lower electronic states.", "rev-vdW-DF2": "Converged in the same way in the same cell, with a cutoff of 420 eV. Its points began at r²SCAN+rVV10's, and it had no search of its own for other sites or paths.", "RPBE": "Converged in the same way in the same cell, with a cutoff of 420 eV. r²SCAN+rVV10's points didn't give its barriers, so it had a search of its own, from those paths.", "search": "The learned potential PET-MAD-S v1.6.0, corrected to this case's 11 r²SCAN+rVV10 points, proposed the structures. From 6 unlike places it found 1 site and traced 1 path between sites. Exchange with the surface's atoms isn't covered. Every energy here is DFT's, but which sites a saddle joins, and the stability of each point in other directions, rest on that corrected potential.", "left_out": "The energies have no zero-point or thermal part, and no spin–orbit coupling. The cell is neutral, and the surface has no defects but those named."}, "known_errors": ["Against 87 measured barriers on flat faces, mostly of metals, r²SCAN+rVV10's median error is 26% (0.08 eV), more often too high than too low, which misses our mark of 20%. Between cases that share an adatom or a substrate and differ by over 0.1 eV, it has the right order in 169 of 186 pairs, with a mean error of 47% of the mean difference. The measurements have errors too, and those of different laboratories sometimes differ severalfold. Only 9 of them aren't on metals (Ge(001), Si(001), TiO2(110), graphene), and there the median error is 31% (0.09 eV), or 26% in PBEsol.", "Against 26 measured adsorption energies of metal atoms, nearly all on metals, r²SCAN+rVV10's median error is 26% (0.53 eV; always guessing the measured median gives 15%), and it binds too strongly in 21. That misses our mark of 10%.", "A harder search from other starts, begun on another potential, was made for 19 random cases of this sort (4 slower ones, on the less symmetric faces above all, had not ended, and may do worse). It changed 1 of 18 barriers by over 0.03 eV (+0.12 eV), and 3 more had a value in only one of the searches. Rearranged structures are only met by chance, and it met one over 0.1 eV below the usual search's lowest in 4 of those cases. In one its lowest site was 0.1 eV (3%) lower.", "Thicker or wider slabs of this sort weren't tried with an adatom."], "meanings": "An adsorption energy is from the clean slab and the free atom, and is negative where the atom binds. A barrier for hopping is the highest saddle on the lowest route that was found from the adatom's lowest site to a copy of it, less that site's energy. A structure counts as rearranged, and not as a site, if an atom of the slab has left its place, or if the adatom lies over 2 Å below where it would touch the slab from above (by covalent radii).", "energies_eV": {"barrier for hopping, in the easiest direction": {"r²SCAN+rVV10": 0.632, "rev-vdW-DF2": 0.542, "RPBE": 0.608}, "adsorption energy": {"r²SCAN+rVV10": -4.806, "rev-vdW-DF2": -4.787, "RPBE": -4.052}}, "agreement_between_methods": ["The barrier for hopping spans 0.090 eV among these 3 methods, or 15% of their mean size.", "The adsorption energy spans 0.754 eV among these 3 methods, or 17% of their mean size.", "They agree on the sign of each energy that more than one of them gives."], "rates_per_second": {"about": "At 25, 100, 250 and 400 °C, for crossing one copy of that saddle from the site that its barrier counts from, by transition-state theory with no tunnelling or recrossing. Every method takes r²SCAN+rVV10's prefactors, which treat the adatom alone, on a held slab, as a quantum harmonic oscillator. The prefactors haven't been checked against measurements, and an error of 0.1 eV in a barrier changes a rate 49-fold at 25 °C and 5.6-fold at 400 °C.", "hopping, in the easiest direction": {"prefactor": "8.7e12, 8.6e12, 8.6e12, 8.5e12 (from vibrations of 2.5, 3.1 and 5.6 THz at the site, and 0.9 and 5.6 THz across the saddle)", "r²SCAN+rVV10": "1.8e2, 2.5e4, 7.0e6, 1.6e8", "rev-vdW-DF2": "6.0e3, 4.1e5, 5.1e7, 7.5e8", "RPBE": "4.6e2, 5.3e4, 1.2e7, 2.4e8", "fastest_over_slowest": "33, 16, 7.4, 4.7"}}, "routes_in_r²SCAN+rVV10": {"barrier for hopping, in the easiest direction": "Routes of this height span the whole plane. On the corrected potential one of them has 2 moves, of 2.2 and 2.2 Å, and advances by (0.0, -3.1) Å."}, "sites_and_saddles_in_r²SCAN+rVV10": {"lowest site": {"nearest_neighbours_A": "2 C at 2.12, 2 Ti at 2.64", "height_over_the_clean_slab's_outermost_atom_A": 1.85, "most_displaced_atom_of_the_slab": "C, by 0.33 Å", "adatom's_Bader_charge_e": 1.15, "adatom's_Hirshfeld_moment_muB": 0.91, "cell's_moment_muB": 1.49, "change_in_the_work_function_eV": -1.47, "atoms_around_the_adatom_A": "Hf 0.00 0.00 0.00; C 0.00 1.47 -1.53; C 0.00 -1.47 -1.53; Ti -1.68 0.00 -2.03; Ti 1.68 0.00 -2.03; C -3.08 1.53 -1.87; C -3.08 -1.53 -1.87; C 3.08 1.53 -1.87; C 3.08 -1.53 -1.87; Ti -1.55 3.07 -1.92; Ti -1.55 -3.07 -1.92; Ti 1.55 3.07 -1.92; Ti 1.55 -3.07 -1.92"}, "saddle of the hop": {"energy_over_the_lowest_site_eV": 0.632, "nearest_neighbours_A": "1 C at 1.96, 1 Ti at 2.94, 2 Ti at 3.05", "height_over_the_clean_slab's_outermost_atom_A": 1.98, "most_displaced_atom_of_the_slab": "Ti, by 0.08 Å", "adatom's_Bader_charge_e": 0.73, "adatom's_Hirshfeld_moment_muB": 1.17, "cell's_moment_muB": 1.66, "change_in_the_work_function_eV": -1.29, "adatom's_rough_share_of_the_motion_along_the_path": 0.97, "atoms_around_the_adatom_A": "Hf 0.00 0.00 0.00; C 0.12 -0.12 -1.95; Ti -1.47 1.47 -2.09; Ti 1.68 1.46 -2.08; Ti -1.46 -1.69 -2.08; Ti 1.68 -1.68 -2.08; C 0.11 2.95 -1.95; C -2.96 -0.11 -1.95; C 3.18 -0.11 -1.96; C 0.11 -3.18 -1.96"}}, "in_the_other_searches": {"RPBE": {"lowest site": {"nearest_neighbours_A": "2 C at 2.13, 2 Ti at 2.68", "size_of_the_adatom's_moment_muB": 0.71}, "saddle of the easiest hop": {"nearest_neighbours_A": "1 C at 2.00, 1 Ti at 2.87, 1 Ti at 2.88", "size_of_the_adatom's_moment_muB": 0.53}}}, "clean_surface": {"work_function_eV": {"r²SCAN+rVV10": 4.51, "rev-vdW-DF2": 4.66, "RPBE": 4.27}, "top_layer's_d_band_centre_from_the_Fermi_level_eV": {"r²SCAN+rVV10": {"Ti": 1.91}}}, "free_atom": {"moment_muB": {"r²SCAN+rVV10": 2.0, "rev-vdW-DF2": 2.0, "RPBE": 2.0}}, "run_times": ["r²SCAN+rVV10 relaxation of a clean slab (72 atoms): 227 s on 16 vCPUs (AMD EPYC).", "search for sites and paths on the learned potential PET-MAD-S v1.6.0 (73 atoms): 86 s on 8 vCPUs (AMD EPYC).", "r²SCAN+rVV10 single points that steer the search in the DFT code, 3 runs (73 atoms): 11 to 19 s each on one H100.", "search for sites and paths on the learned potential PET-MAD-S v1.6.0, corrected to the DFT points so far, 2 runs (73 atoms): 132 to 207 s each on 8 vCPUs (Intel Xeon).", "r²SCAN+rVV10 points that settle a minimum, and its search for lower states, in the DFT code (73 atoms): 43 s on one H100.", "r²SCAN+rVV10 points that settle a saddle, and its search for lower states, in the DFT code (73 atoms): 55 s on one H100.", "r²SCAN+rVV10 single point of a clean slab, with the search for lower states, in the DFT code (72 atoms): 916 s on 16 vCPUs (Intel Xeon).", "r²SCAN+rVV10 states of a free atom in the DFT code (1 atoms): 61 s on 8 vCPUs (AMD EPYC).", "r²SCAN+rVV10 single points for the adatom's vibrations in the DFT code, 2 runs (73 atoms): 32 to 37 s each on one H100.", "rev-vdW-DF2 relaxation of a clean slab, 2 runs (72 atoms): 14 to 147 s each on 16 vCPUs (AMD EPYC).", "rev-vdW-DF2 single point of a clean slab, with the search for lower states, in the DFT code (72 atoms): 226 s on 16 vCPUs (Intel Xeon).", "rev-vdW-DF2 states of a free atom in the DFT code (1 atoms): 70 s on 8 vCPUs (Intel Xeon).", "rev-vdW-DF2 points that settle a minimum, and its search for lower states, in the DFT code (73 atoms): 31 s on one H100.", "rev-vdW-DF2 points that settle a saddle, and its search for lower states, in the DFT code (73 atoms): 58 s on one H100.", "RPBE relaxation of a clean slab, 2 runs (72 atoms): 15 to 129 s each on 16 vCPUs (AMD EPYC).", "RPBE single point of a clean slab, with the search for lower states, in the DFT code (72 atoms): 181 s on 16 vCPUs (Intel Xeon).", "RPBE states of a free atom in the DFT code (1 atoms): 27 s on 8 vCPUs (AMD EPYC).", "RPBE points that settle a minimum, and its search for lower states, in the DFT code, 2 runs (73 atoms): 36 to 124 s each on one H100.", "RPBE points that settle a saddle, and its search for lower states, in the DFT code, 2 runs (73 atoms): 49 to 56 s each on one H100.", "search for sites and paths on the learned potential PET-OMat-S v1.0.0, corrected to the DFT points so far, 3 runs (73 atoms): 68 to 77 s each on 8 vCPUs (AMD EPYC, Intel Xeon).", "RPBE single points that steer the search in the DFT code, 2 runs (73 atoms): 15 to 20 s each on one H100."]}